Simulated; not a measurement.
{"material": "amorphous SiO₂/largely crystalline HfO₂ with an oxide layer of 50% Ga and 50% Y", "family": "dipole layers between amorphous silica and largely crystalline hafnia", "design": {"dopant": "Ga", "codopant": "Y", "share": 50}, "added_cations_1e14_per_cm2": {"Ga": 3.63, "Y": 3.63}, "method": "Learned potentials made this structure. NEP89 quenched the two films, and PET-MAD relaxed them, and then, with every mass set to 25 u, melted the middle of the stack at 5000 K, held it at 3200 K for 4.5 ps, cooled it to 1400 K in 9 ps and then to 100 K, and relaxed it. r²SCAN at 500 eV (PAW, Γ point, dipole correction) then relaxed it for up to 12 steps, towards 0.12 eV/Å. Atoms tagged 0 stayed where the potentials put them, and those tagged 2 moved as one body. The undoped stacks' and crystalline oxides' values were calculated beforehand in the DFT code, with the same PAW files. A threshold shift is the vacuum step of a blank, which is the same stack with a layer of HfO₂, less this stack's.", "check_against_measurements": "This method missed its check: for six elements, differences between mean shifts were 0.32 V off, where 0.25 was allowed and predicting no change gives 0.44. That supports a large change's direction, and not its size. The other quantities are unchecked. No measured shift was compared for Ga. Measured with Y alone, in other stacks: −0.14 V for 0.1 nm of its oxide, and −0.22 V for 0.7 nm (Zheng et al., IEEE Transactions on Electron Devices, 2022).", "limits": "There is no silicon channel, gate metal or fixed charge, and the layer was put at the interface by hand. The potentials have no explicit long-range electrostatics. PET-MAD's energies favour large dipoles more than r²SCAN's do, so it probably exaggerates differences between layers. The slab's free faces can set its gap. The melt's height is fixed by an assumed volume for each oxide, which the added thickness mostly repeats.", "note": "This is one small glass. Its step scatters from glass to glass by 0.6 to 1.2 V, depending on the layer, so only the mean of many is a prediction. A state's shares are as the DFT code divides it among the atoms, and another division would give other shares.", "zero_of_the_shifts": "The blank only adds HfO₂ to HfO₂, which should shift nothing, yet its vacuum step lies 0.26 ± 0.05 V from that of the stack with no layer, for an unknown cause. So the zero of these shifts is unsure by about that much, and those from the blank were mostly more negative than the measured ones. This layer's mean shift is negative from the blank and positive from the stack with no layer, so the calculation doesn't show which way it moves a threshold.", "threshold_shift_of_all_cells_V": {"mean": -0.249, "standard_error": 0.071, "cells": 126, "mean_from_the_stack_with_no_layer": 0.009}, "r2SCAN": {"vacuum_step_hafnia_less_silica_eV": -0.096, "slab_gap_eV": 3.517, "highest_filled_state_shares": {"Si": 0.0, "O": 0.95, "Hf": 0.04, "Ga": 0.0, "Y": 0.0}, "lowest_empty_state_shares": {"Si": 0.08, "O": 0.51, "Hf": 0.01, "Ga": 0.4, "Y": 0.01}, "threshold_shift_V": -0.3, "largest_force_left_eV_per_angstrom": 0.106, "dopants": {"Ga": {"effective_coordination_number": 3.54, "oxygen_bond_angstrom": 1.841, "share_of_its_oxygens_on_Si": 0.64, "share_of_its_oxygens_on_Hf": 0.43}, "Y": {"effective_coordination_number": 5.68, "oxygen_bond_angstrom": 2.282, "share_of_its_oxygens_on_Si": 0.35, "share_of_its_oxygens_on_Hf": 0.9}}, "Si_O_Si_bridges": 36, "oxygens_on_one_Si": 25, "O_O_bonds": 0}, "structure_from_the_learned_potentials": {"cell_angstrom": [10.5, 10.5, 30.0], "elements": "Si O O Si Si Si Si O O Si Si O Si O O O O O O Si O O Si O O O O Si O Si O Si O O O O O O Si O O O Si O Si O Si Si O Si O Si Si O O Si O O O O O O O Si O Si O O O O O O O O O O Hf O O O O O O Hf Hf O Hf Hf Hf Hf O Hf O O Hf Hf Hf O O O O O O Hf Hf O O O O O O O Hf O O Hf O O O O O Hf O Hf O O O O O O O Hf O Hf O Hf Hf O O O Hf O Hf Hf Ga O O Y Ga Y O O O O O Ga O Ga O Y O O O Y", "tags": "11100111110010101000110110011010100010101011100001110010100110110111010111121121121111111211121121112122112111212211122121112212122112112111221111111111111111111111", "positions_angstrom": [[7.874, 0.982, 16.008], [3.426, 5.136, 10.38], [0.108, 7.95, 12.715], [3.596, 3.694, 6.683], [5.059, 10.08, 8.503], [7.561, 5.679, 13.632], [0.616, 8.018, 14.26], [8.196, 10.243, 12.429], [1.376, 3.741, 20.057], [2.002, 10.426, 13.255], [6.963, 6.134, 8.27], [6.933, 4.547, 8.561], [6.53, 10.018, 12.367], [4.485, 0.013, 5.293], [1.39, 5.497, 11.838], [4.47, 0.942, 7.807], [10.359, 4.106, 13.227], [0.477, 1.61, 7.95], [4.698, 9.013, 7.355], [1.615, 8.083, 7.142], [2.305, 4.037, 14.106], [10.403, 6.044, 9.356], [4.222, 6.594, 6.636], [8.82, 8.049, 10.506], [8.94, 3.817, 10.386], [10.227, 4.294, 7.292], [6.672, 10.283, 8.67], [3.039, 9.196, 10.811], [2.053, 8.942, 13.967], [5.058, 1.201, 6.29], [8.363, 1.563, 17.459], [3.952, 9.093, 5.891], [9.95, 0.099, 9.747], [4.401, 7.62, 5.355], [2.312, 8.982, 5.933], [0.42, 6.954, 7.07], [2.864, 9.881, 18.143], [8.428, 6.353, 7.568], [3.204, 3.73, 9.602], [5.656, 6.439, 7.378], [3.408, 7.653, 11.236], [4.059, 3.789, 8.231], [5.238, 2.315, 11.388], [1.519, 9.034, 10.408], [7.603, 3.414, 9.534], [4.502, 2.638, 5.839], [7.608, 0.792, 7.771], [0.862, 3.185, 7.767], [8.03, 2.126, 8.642], [7.44, 7.43, 10.99], [0.897, 0.738, 16.876], [1.165, 4.995, 13.47], [9.959, 5.845, 7.809], [2.048, 3.235, 6.667], [6.415, 8.575, 11.565], [10.395, 0.1, 8.204], [6.702, 6.877, 9.672], [1.39, 3.783, 9.194], [3.802, 5.15, 6.035], [4.186, 9.704, 9.804], [6.41, 3.049, 10.568], [8.996, 0.065, 7.342], [4.212, 2.916, 15.585], [2.983, 6.14, 11.553], [0.916, 9.347, 7.943], [5.198, 1.838, 16.277], [3.797, 2.509, 10.499], [3.064, 10.306, 12.048], [6.688, 1.162, 6.455], [3.8, 8.338, 16.076], [2.917, 7.122, 7.551], [3.59, 5.985, 13.032], [3.351, 10.345, 20.551], [8.767, 10.099, 19.959], [2.163, 6.924, 18.275], [6.732, 0.301, 24.707], [10.2, 9.237, 11.144], [6.699, 2.194, 20.178], [8.661, 6.078, 23.067], [6.676, 4.978, 18.902], [7.714, 6.244, 12.091], [9.926, 4.037, 22.326], [6.586, 1.799, 15.466], [8.418, 7.907, 16.177], [2.412, 6.586, 16.395], [9.764, 8.959, 14.804], [3.994, 0.973, 18.958], [5.688, 6.486, 19.902], [0.186, 2.497, 21.188], [5.259, 5.878, 23.577], [10.11, 5.929, 19.783], [5.547, 2.436, 21.862], [2.97, 2.31, 17.87], [3.572, 9.469, 23.535], [5.651, 8.902, 17.331], [10.316, 5.984, 21.778], [7.598, 7.656, 22.361], [0.637, 0.845, 20.076], [4.125, 5.621, 15.884], [2.354, 0.818, 14.57], [6.644, 4.879, 24.551], [1.178, 8.182, 15.969], [0.364, 7.578, 22.831], [5.492, 9.92, 23.517], [2.689, 8.389, 19.54], [3.52, 7.642, 21.182], [7.405, 2.744, 22.618], [6.248, 6.04, 21.796], [10.216, 3.548, 16.149], [9.068, 7.687, 21.011], [1.983, 2.541, 22.452], [4.691, 7.75, 18.649], [2.736, 0.612, 22.28], [6.057, 7.948, 23.687], [6.386, 7.724, 15.882], [10.019, 0.53, 18.43], [4.087, 5.182, 19.881], [6.377, 0.333, 21.9], [4.617, 4.164, 22.554], [7.443, 8.021, 18.198], [3.505, 6.609, 24.079], [2.899, 4.19, 21.31], [4.566, 0.369, 16.567], [7.449, 3.108, 18.761], [8.54, 9.335, 22.978], [9.884, 0.869, 22.422], [1.993, 4.655, 17.018], [8.896, 2.465, 24.656], [4.028, 2.412, 20.465], [1.832, 5.704, 22.045], [4.452, 1.355, 23.103], [9.432, 7.775, 18.987], [9.524, 6.565, 17.317], [8.174, 0.993, 23.538], [5.613, 2.551, 17.72], [10.174, 9.447, 21.679], [8.298, 4.12, 23.752], [9.411, 2.954, 19.355], [9.765, 9.242, 17.631], [6.478, 8.307, 20.764], [2.455, 7.736, 22.835], [1.45, 9.668, 22.583], [4.412, 4.416, 14.135], [2.336, 9.869, 16.192], [10.452, 4.748, 10.548], [4.92, 3.101, 12.759], [5.782, 0.787, 11.629], [1.782, 2.634, 15.966], [9.287, 3.453, 14.616], [0.126, 4.638, 18.212], [5.949, 5.787, 13.892], [7.78, 4.096, 13.925], [9.003, 1.407, 14.843], [0.452, 0.204, 12.752], [7.556, 9.931, 16.137], [9.381, 10.446, 13.789], [8.438, 6.584, 14.635], [6.935, 10.039, 20.253], [5.795, 9.68, 13.746], [4.978, 7.768, 14.24], [5.794, 10.402, 18.841], [1.102, 6.338, 14.461], [0.72, 8.58, 19.98], [4.046, 4.237, 17.882]]}, "structure_after_r2SCAN": {"cell_angstrom": [10.5, 10.5, 30.0], "elements": "Si O O Si Si Si Si O O Si Si O Si O O O O O O Si O O Si O O O O Si O Si O Si O O O O O O Si O O O Si O Si O Si Si O Si O Si Si O O Si O O O O O O O Si O Si O O O O O O O O O O Hf O O O O O O Hf Hf O Hf Hf Hf Hf O Hf O O Hf Hf Hf O O O O O O Hf Hf O O O O O O O Hf O O Hf O O O O O Hf O Hf O O O O O O O Hf O Hf O Hf Hf O O O Hf O Hf Hf Ga O O Y Ga Y O O O O O Ga O Ga O Y O O O Y", "tags": "11100111110010101000110110011010100010101011100001110010100110110111010111121121121111111211121121112122112111212211122121112212122112112111221111111111111111111111", "positions_angstrom": [[7.724, 1.043, 15.913], [3.382, 5.179, 10.352], [0.046, 7.935, 12.676], [3.596, 3.694, 6.683], [5.059, 10.08, 8.503], [7.421, 5.717, 13.587], [0.504, 8.035, 14.233], [8.085, 10.263, 12.397], [1.056, 3.7, 20.007], [1.888, 10.459, 13.213], [6.963, 6.134, 8.27], [6.933, 4.547, 8.561], [6.429, 10.042, 12.323], [4.485, 0.013, 5.293], [1.328, 5.539, 11.799], [4.47, 0.942, 7.807], [10.245, 4.191, 13.109], [0.477, 1.61, 7.95], [4.698, 9.013, 7.355], [1.615, 8.083, 7.142], [2.177, 4.032, 14.051], [10.378, 6.03, 9.366], [4.222, 6.594, 6.636], [8.76, 8.072, 10.498], [8.884, 3.806, 10.413], [10.227, 4.294, 7.292], [6.672, 10.283, 8.67], [2.993, 9.213, 10.794], [1.941, 8.984, 13.946], [5.058, 1.201, 6.29], [8.169, 1.606, 17.389], [3.952, 9.093, 5.891], [9.948, 0.113, 9.742], [4.401, 7.62, 5.355], [2.312, 8.982, 5.933], [0.42, 6.954, 7.07], [2.654, 9.861, 18.087], [8.428, 6.353, 7.568], [3.152, 3.761, 9.582], [5.656, 6.439, 7.378], [3.395, 7.691, 11.283], [4.059, 3.789, 8.231], [5.169, 2.352, 11.376], [1.48, 8.984, 10.384], [7.567, 3.404, 9.538], [4.502, 2.638, 5.839], [7.608, 0.792, 7.771], [0.862, 3.185, 7.767], [8.03, 2.126, 8.642], [7.369, 7.463, 10.967], [0.685, 0.718, 16.803], [1.079, 5.034, 13.423], [9.959, 5.845, 7.809], [2.048, 3.235, 6.667], [6.335, 8.601, 11.518], [10.395, 0.1, 8.204], [6.663, 6.9, 9.642], [1.39, 3.783, 9.194], [3.802, 5.15, 6.035], [4.149, 9.709, 9.788], [6.353, 3.058, 10.549], [8.996, 0.065, 7.342], [4.035, 2.901, 15.539], [2.924, 6.17, 11.527], [0.916, 9.347, 7.943], [5.004, 1.786, 16.196], [3.73, 2.548, 10.5], [2.96, 10.342, 12.013], [6.688, 1.162, 6.455], [3.613, 8.299, 16.037], [2.917, 7.122, 7.551], [3.464, 5.985, 13.026], [3.05, 10.308, 20.511], [8.48, 10.08, 19.898], [1.836, 6.954, 18.226], [6.402, 0.268, 24.659], [10.16, 9.234, 11.126], [6.388, 2.185, 20.137], [8.332, 6.045, 23.019], [6.211, 4.918, 18.844], [7.612, 6.261, 12.047], [9.596, 4.004, 22.277], [6.402, 1.813, 15.391], [8.244, 7.962, 16.113], [2.262, 6.593, 16.38], [9.645, 8.978, 14.73], [3.745, 0.949, 18.932], [5.257, 6.427, 19.93], [-0.174, 2.475, 21.116], [4.93, 5.845, 23.528], [9.822, 5.91, 19.737], [5.216, 2.416, 21.83], [2.767, 2.266, 17.804], [3.243, 9.436, 23.487], [5.413, 8.837, 17.315], [9.986, 5.95, 21.738], [7.269, 7.623, 22.312], [0.35, 0.842, 19.992], [3.99, 5.588, 15.892], [2.202, 0.862, 14.52], [6.314, 4.846, 24.502], [1.019, 8.188, 15.923], [0.034, 7.546, 22.782], [5.162, 9.887, 23.468], [2.385, 8.393, 19.502], [3.23, 7.586, 21.128], [7.076, 2.711, 22.569], [5.932, 5.991, 21.76], [10.077, 3.594, 16.05], [8.748, 7.655, 20.96], [1.654, 2.508, 22.403], [4.398, 7.685, 18.586], [2.406, 0.58, 22.231], [5.728, 7.915, 23.639], [6.214, 7.795, 15.793], [9.779, 0.492, 18.342], [3.695, 5.133, 19.846], [6.048, 0.3, 21.851], [4.288, 4.132, 22.505], [7.218, 8.087, 18.103], [3.176, 6.576, 24.03], [2.545, 4.135, 21.288], [4.365, 0.317, 16.444], [7.153, 3.098, 18.736], [8.211, 9.302, 22.93], [9.555, 0.836, 22.374], [1.833, 4.659, 17.006], [8.567, 2.432, 24.608], [3.719, 2.373, 20.429], [1.503, 5.671, 21.996], [4.123, 1.322, 23.055], [9.16, 7.743, 18.946], [9.264, 6.556, 17.268], [7.844, 0.961, 23.489], [5.398, 2.451, 17.665], [9.848, 9.409, 21.652], [7.968, 4.088, 23.704], [9.09, 3.004, 19.361], [9.585, 9.197, 17.591], [6.158, 8.264, 20.704], [2.126, 7.704, 22.786], [1.121, 9.635, 22.535], [4.291, 4.43, 14.136], [2.168, 9.895, 16.135], [10.327, 4.808, 10.641], [4.854, 3.138, 12.748], [5.693, 0.816, 11.588], [1.614, 2.651, 15.93], [9.168, 3.49, 14.508], [-0.083, 4.653, 18.162], [5.814, 5.829, 13.856], [7.65, 4.132, 13.86], [8.858, 1.482, 14.754], [0.337, 0.212, 12.701], [7.49, 9.982, 15.993], [9.257, 10.481, 13.755], [8.302, 6.623, 14.579], [6.65, 9.997, 20.212], [5.651, 9.705, 13.675], [4.811, 7.811, 14.17], [5.521, 10.359, 18.793], [1.002, 6.35, 14.433], [0.432, 8.567, 19.962], [3.896, 4.203, 17.843]]}, "run_times": ["melt and quench of 2 cells with the learned potential PET-MAD, 64 runs (164 atoms): 1,965 to 5,488 s each on 4 vCPUs (AMD EPYC, Intel Xeon).", "r²SCAN relaxation, 127 runs (164 atoms): 103 to 983 s each on 16 vCPUs (AMD EPYC, Intel Xeon).", "HSE06 single point, 4 runs (164 atoms): 441 to 606 s each on 16 vCPUs (AMD EPYC)."]}